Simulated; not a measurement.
{"formula": "InF3", "space_group": "R-3c", "property": "relaxed structure and ground state", "method": {"name": "HSEsol", "program": "dft", "in_general": "The crystal is relaxed with density functional theory in a plane-wave PAW code, using HSEsol, a hybrid of PBEsol with a quarter of exact exchange at short range, with spin. DFT starts from a learned potential's guess (PET-MAD or PET-OMat) where that lies near the starting structure, and from the starting structure too where the guess goes far. A few collinear magnetic orders are tried wherever a moment survives, and the relaxation keeps the starting symmetry unless such an order lowers it. All this is at 0 K, for perfectly ordered crystals, without zero-point energy, spin–orbit coupling, a Hubbard U or long-range dispersion forces. Here r²SCAN relaxes each crystal first and searches its magnetic orders. HSEsol then relaxes it again on a coarser k-mesh, and its energy is corrected to the usual mesh by the change that r²SCAN shows between the two. In HSE06, where we tested it, that leaves an error of about 2 meV per atom in an insulator, and up to 20 in a metal. Where both functionals give a crystal no moments and a gap of over 0.15 eV, and r²SCAN shows that the coarser mesh displaces its structure, that is corrected in the same way.", "caveats": ["HSEsol keeps HSE06's screening length, which HSE06's authors chose partly by its agreement with 13 solids' measured band gaps, and this crystal may have been among them."]}, "structure": {"cell": {"a": 5.52, "c": 14.28}, "sites": [["In", "6b", 0, 0, 0], ["F", "18e", 0.4033, 0, 0.25]], "relaxed_in": "HSEsol", "starting_structure": "a measured one from the Crystallography Open Database", "before_relaxation": {"space_group": "R-3c", "cell": {"a": 5.41, "c": 14.377}, "sites": [["In", "6b", 0, 0, 0], ["F", "18e", 0.3916, 0, 0.25]]}}, "values": {"volume_Å3_per_atom": 15.7, "density_g_per_cm3": 4.54, "formation_energy_eV_per_atom": -2.666, "band_gap_eV": 6.37, "least_direct_gap_eV": 6.37, "magnetic_order": "none"}, "measured": ["Measured at an unlisted temperature: a = 5.410 Å and c = 14.377 Å (Hoppe and Kissel, Journal of Fluorine Chemistry 24, 327, 1984; COD 1535574). The relaxed volume is 3.4% larger. In the measured cell, the relaxed fractional coordinates put every atom within 0.07 Å of its measured place."], "notes_on_the_results": {"notes": ["Relaxed InF₃: space group R-3c, 8 atoms in the primitive cell, 15.70 Å³ per atom, 4.54 g/cm³", "Neighbours: In has 6 F at 2.06 Å [InF₆ octahedron]. F has 2 In at 2.06 Å (150° apart). The shortest In–In distance is 3.98 Å.", "DFT ends in this structure both from the starting structure and from a learned potential's guess.", "Formation energy: −2.666 eV per atom, from tetragonal In (space group I4/mmm) and F₂ molecules.", "Magnetism: no moments.", "r²SCAN had relaxed the crystal to 14.78 Å³ per atom.", "Band gap (HSEsol): 6.37 eV, direct, at Γ. The valence bands are as high at the zone-boundary point k = (0, 0.5, 1), to within 0.01 eV. On this structure r²SCAN's gap is 5.23 eV, and its least direct gap is 5.24 eV. Here k is in the reciprocal axes of the conventional cell."]}, "run_times": {"this_calculation": ["r²SCAN single point, 5 runs (8 atoms): from 2 s (3×3×3 k-mesh) to 13 s (108 k-points, spin-polarised) on 4 vCPUs, summing to 35 s.", "r²SCAN relaxation, 2 runs (8 atoms, 7 steps): 17 s (4×4×4 k-mesh) and 18 s (108 k-points) on 4 vCPUs (Intel Xeon).", "HSEsol relaxation (8 atoms, 3×3×3 k-mesh, 6 steps): 63 s on 16 vCPUs (Intel Xeon).", "r²SCAN single point with band energies, 2 runs (8 atoms, 4×4×4 k-mesh): 2 s (bands at 9 k-points) and 4 s (bands at 61 k-points) on 4 vCPUs (AMD EPYC).", "HSEsol single point with band energies (8 atoms, 50 k-points, bands at 1 k-point): 21 s on 16 vCPUs (AMD EPYC).", "Together these used 27 vCPU-minutes."]}}